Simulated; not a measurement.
{"formula": "K2SrZn2O4", "space_group": "C2/m", "property": "relaxed structure and formation energy", "method": {"name": "r²SCAN", "program": "dft", "known_error": "On oxides and halides in our tests, it missed measured formation enthalpies by 0.07 eV per atom and volumes by 1% on average. Its competing phases and elements may have used any of our builds. Put on one zero, their energies agreed within 0.13 meV per atom in nine of ten, but about one magnetic run in fifty ended in another state."}, "notes": ["A learned potential took the relaxation's first steps, and DFT finished it. No distortion of lower symmetry was looked for, except any that an order of spins or orbitals brings, so the crystal may be unstable against one.", "The hull is built from a list of measured and predicted phases of these elements, in the same method. Most of those were relaxed by a learned potential and then loosely by DFT, which in a few left the potential's cell as it was.", "A label such as O1 counts that element's sites, in the structure's order.", "The formation energy is relative to bcc K, fcc Sr (ferromagnetic in r²SCAN, unlike the real metal; the moments lower that metal by about 8 meV per Sr atom), hcp Zn and O₂ molecules.", "Our list of phases has no other structure of this formula, so none was compared.", "The gap of an oxide of Zn, Cd, In or tetravalent Sn in r²SCAN is often half the real one."], "structure": {"cell": {"a": 12.295, "b": 3.605, "c": 9.029, "beta": 130.73}, "sites": [["K", "4i", 0.1657, 0, 0.7724], ["Sr", "2a", 0, 0, 0], ["Zn", "4i", 0.3604, 0, 0.6315], ["O", "4i", 0.2298, 0, 0.3507], ["O", "4i", 0.4461, 0, 0.1374]], "relaxed_in": "r²SCAN", "before_relaxation": {"source": "a calculated one from the Alexandria database", "space_group": "C2/m", "cell": {"a": 12.509, "b": 3.661, "c": 9.088, "beta": 130.48}, "sites": [["K", "4i", 0.1659, 0, 0.7727], ["Sr", "2a", 0, 0, 0], ["Zn", "4i", 0.3603, 0, 0.6305], ["O", "4i", 0.2293, 0, 0.3481], ["O", "4i", 0.4468, 0, 0.1383]]}}, "values": {"formation_energy_eV_per_atom": -1.857, "energy_above_hull_meV_per_atom": 9, "cohesive_energy_eV_per_atom": 3.83, "band_gap_eV": 2.47, "gap_is_direct": false, "least_direct_gap_eV": 2.5, "density_g_per_cm3": 3.95, "volume_Å3_per_atom": 16.85, "magnetic_order": "none", "dimensions_of_bonding": 3, "is_polar": false, "nearest_neighbours_Å": {"Zn–O": 1.88, "Sr–O": 2.51, "K–O": 2.7}, "neighbours": {"K": "5 O (2 at 2.70, 1 at 2.81 and 2 at 2.83 Å) [KO₅ square pyramid]", "Sr": "6 O (4 at 2.51 and 2 at 2.52 Å) [SrO₆ octahedron, angles 80 to 100°]", "Zn": "4 O (1 at 1.88, 1 at 1.92 and 2 at 2.18 Å, the nearest two 146° apart) [ZnO₄, with angles of 94, 105, 112 and 146°]", "O1": "3 Zn (1 at 1.92 and 2 at 2.18 Å), 1 Sr at 2.52 Å and 2 K at 2.83 Å", "O2": "1 Zn at 1.88 Å, 2 Sr at 2.51 Å and 3 K (2 at 2.70 and 1 at 2.81 Å)"}, "shortest_distances_of_other_pairs_Å": {"Zn–Zn": 2.8, "Sr–Zn": 3.13, "K–Zn": 3.36, "K–K": 3.61, "Sr–Sr": 3.61, "K–Sr": 3.65}, "lowest_mixture_of_other_formulas": [{"formula": "K2Zn3O4", "space_group": "C2/c", "share_of_atoms": 0.5, "formation_energy_eV_per_atom": -1.587, "structure_is_from": "the Materials Project"}, {"formula": "K2ZnO2", "space_group": "Ibam", "share_of_atoms": 0.278, "formation_energy_eV_per_atom": -1.481, "structure_is_from": "the Materials Project"}, {"formula": "SrO", "space_group": "Fm-3m", "share_of_atoms": 0.222, "formation_energy_eV_per_atom": -2.976, "structure_is_from": "the Materials Project"}], "energy_above_that_mixture_meV_per_atom": 9}, "notes_on_the_results": {"notes": ["Through its 6 O, Sr shares edges with 2 Sr and 4 Zn, and corners with 2 Zn. Through its 4 O, Zn shares edges with 2 Sr and 2 Zn, and corners with 1 Sr and 2 Zn (Zn–O–Zn 112°). That count leaves out K.", "The relaxed crystal is itself among the listed phases, one from Alexandria.", "No moments survive from a start with parallel spins.", "The band gap is indirect, from the zone-boundary point k = (0, 0, 0.5) to Γ. The least direct gap lies at Γ. Here k is in the reciprocal axes of the conventional cell."]}, "run_times": {"relaxation_and_ground_state": ["The learned potential PET-MAD, first guess at the structure, which DFT may not use (9 atoms): 11 s on 4 vCPUs (AMD EPYC).", "r²SCAN single point, 2 runs (9 atoms): 9 s (81 k-points, spin-polarised) and 18 s (300 k-points) on 4 vCPUs (Intel Xeon).", "r²SCAN relaxation (9 atoms, 81 k-points, 5 steps): 13 s on 4 vCPUs (Intel Xeon).", "r²SCAN single point with band energies, 2 runs (9 atoms, 81 k-points): 18 s (bands at 36 k-points) and 19 s (bands at 139 k-points) on 4 vCPUs (Intel Xeon).", "Together these used 5.9 vCPU-minutes."]}}